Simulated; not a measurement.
{"formula": "VN3S2Br2", "space_group": "P-1", "property": "electric field gradients and quadrupole couplings", "method": {"name": "r²SCAN+rVV10", "program": "dft", "known_error": "In our tests on 74 crystals, 83 quadrupole couplings of various elements lay typically 10% from the measured ones, and within 25% four times in five, though small ones can be far off."}, "notes": ["The gradients are for atoms at rest. Vzz is the tensor's principal value of largest size. A coupling is the size of eQVzz/h, for the isotope's tabulated quadrupole moment Q (Stone, IAEA, INDC(NDS)-0833, 2021). A site's number counts its element's sites in the structure's order."], "caution": "The crystal's structure or ground state is in some doubt; see the notes after the results.", "values": {"sites": {"V": {"Vzz_1e21_V_per_m2": -5.59, "asymmetry": 0.52, "isotope": "51V", "quadrupole_coupling_size_MHz": 7.03, "highest_NQR_line_MHz": 1.46}, "N1": {"Vzz_1e21_V_per_m2": -6.34, "asymmetry": 0.39, "isotope": "14N", "quadrupole_coupling_size_MHz": 3.14, "highest_NQR_line_MHz": 2.66}, "N2": {"Vzz_1e21_V_per_m2": -5.15, "asymmetry": 0.46, "isotope": "14N", "quadrupole_coupling_size_MHz": 2.55, "highest_NQR_line_MHz": 2.2}, "N3": {"Vzz_1e21_V_per_m2": -4.24, "asymmetry": 0.28, "isotope": "14N", "quadrupole_coupling_size_MHz": 2.09, "highest_NQR_line_MHz": 1.72}, "S1": {"Vzz_1e21_V_per_m2": 16.2, "asymmetry": 0.12, "isotope": "33S", "quadrupole_coupling_size_MHz": 27.2, "highest_NQR_line_MHz": 13.6}, "S2": {"Vzz_1e21_V_per_m2": 17.8, "asymmetry": 0.27, "isotope": "33S", "quadrupole_coupling_size_MHz": 29.9, "highest_NQR_line_MHz": 15.1}, "Br1": {"Vzz_1e21_V_per_m2": 26.4, "asymmetry": 0.61, "Vzz_axis": "towards a neighbouring V", "isotope": "79Br", "quadrupole_coupling_size_MHz": 197, "highest_NQR_line_MHz": 104}, "Br2": {"Vzz_1e21_V_per_m2": -21.8, "asymmetry": 0.72, "Vzz_axis": "at 88° to its shortest bond (to V)", "isotope": "79Br", "quadrupole_coupling_size_MHz": 163, "highest_NQR_line_MHz": 88.1}}}, "structure": {"cell": {"a": 5.922, "b": 7.405, "c": 7.967, "alpha": 89.14, "beta": 80.05, "gamma": 71.31}, "sites": [["V", "2i", 0.2425, 0.4891, 0.3634], ["N", "2i", 0.0553, 0.1491, 0.8671], ["N", "2i", 0.0751, 0.3762, 0.61], ["N", "2i", 0.3426, 0.5953, 0.1852], ["S", "2i", 0.2216, 0.2052, 0.7124], ["S", "2i", 0.2298, 0.7609, 0.0669], ["Br", "2i", 0.2676, 0.1939, 0.2255], ["Br", "2i", 0.3284, 0.7177, 0.5638]], "relaxed_in": "r²SCAN+rVV10", "starting_structure": "a calculated one from the Materials Project"}, "ground_state": {"method": "r²SCAN+rVV10", "program": "dft", "energy_above_hull_meV_per_atom": 321, "magnetic_order": "none"}, "notes_on_the_results": {"notes": ["By Löwdin's projections, Br1's p orbital along the axis of Vzz holds 1.63 electrons, and the two across it 1.89 each on average; Br2's p orbital along the axis of Vzz holds 1.92 electrons, and the two across it 1.73 each on average. These counts move charge from anions to cations, so they compare only between sites with like neighbours, and to about 0.03 electron. In our tests such counts followed large changes of a gradient, but not always those of about 10%.", "The remaining notes are on the crystal's structure and ground state.", "At its size, the gap in r²SCAN+rVV10 is typically 20 to 40% too narrow, by our tests, and can be under half the real one."]}, "run_times": {"this_property": ["r²SCAN+rVV10 single point with electric field gradients (16 atoms, 140 k-points): 19 s on 16 vCPUs (AMD EPYC).", "r²SCAN+rVV10 single point (16 atoms, 140 k-points): 19 s on 16 vCPUs (AMD EPYC).", "Together these used 10 vCPU-minutes."]}}